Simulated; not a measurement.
{"material": "ZrO2 with Al on 6.25% of the cation sites, compensating vacancies on 1.56% of the O sites and uncompensated vacancies on 1.56% of the O sites, stress-free", "series": ["ZrO2 with 2 Al on cation sites, 1 anion vacancy and n uncompensated anion vacancies, in a cell of 32 formula units, stress-free: the number n changes", "Fluorite oxides with 2 Al on cation sites, 1 anion vacancy and 1 uncompensated anion vacancy, in a cell of 32 formula units, stress-free: the host changes", "ZrO2 with 2 X on cation sites, 1 anion vacancy and 1 uncompensated anion vacancy, in a cell of 32 formula units, stress-free: the element X changes"], "method": "Plane-wave PAW DFT in our DFT code, with static nuclei, in a neutral periodic cell of 32 formula units, Zr30Al2O62. Structures were searched with the learned potential PET-MAD, which also proposed the steps, and relaxed on r²SCAN+rVV10's forces at the k-point (¼, ¼, ¼). Values in r²SCAN, PBEsol and LDA are each relaxed again in that functional, on its own lattice, and HSE06's are single points on the r²SCAN+rVV10 structures. Energies, gaps and charges are taken on four k-points that include Γ, after a search for lower electronic states, which also tries spin in the main method, and in the others if the gap is narrow. A gap is between the last filled and the first empty level there, a defect's included. The smooth cutoff is centred at 570 eV, or 510 eV in HSE06. The cell's edges are free and its angles held, but for the monoclinic phase's own. The polar phase's long axis is a, its polar and spacer layers alternate along b, and its polar axis is c. Space groups are those of the pure oxides. Each phase was tested for a plateau by relaxing its atoms further, towards 0.001 eV/Å, and then its cell if they moved, and any fall of over 0.5 meV per formula unit was kept. The cations are in one fixed quasi-random arrangement. Coordinations are Hoppe's effective ones, with their weighted bond lengths. PET-MAD tried each compensating vacancy or guest anion on each site in turn, separately in each stress-free phase. Uncompensated vacancies were put in one at a time, and r²SCAN+rVV10 tried each on every distinct site of each stress-free phase. The search for the tetragonal phase leans against forms in which Hf and Zr lose their eighth bond, and of two searches for a sevenfold phase, one that keeps it whole is preferred to one that half collapses. Two cells' levels are lined up by the mean electrostatic potential at their O atoms. There is no vibrational, surface or interface energy.", "known_errors": ["The checks against measurements give mean differences, for r²SCAN+rVV10 unless another method is named. Our marks were set beforehand. A value's is in brackets, and changes between compositions or stresses have to be within 50% of their size, with 80% going the right way.", "The polar phase's lattice constants, against measured ones of HfO2 with Ce, Y or Zr and of ZrO2: 0.6% off on 16 values (mark 1%). This met our marks.", "The HSE06 gap, against a film of Hf0.5Zr0.5O2: 6% too high on 1 value (mark 10%). This met our marks.", "The tetragonal phase's energy over the monoclinic's at 0 K, against the heats of that change in hot HfO2 and ZrO2: 28% too high on 2 values (mark 30%); the change is 98% off. This missed our marks.", "Whether the dopants with which one lab found a high remanent polarisation (Y, La, Sr, Ba, Nd, Sm and Er) favour polar over monoclinic HfO2, at 6.25%, more than those with a low one (Al, Ga, In, Mg, Co and Ni): 42 of 42 pairs go the right way. This met our marks. The order within either group wasn't tested.", "Which way HfO2's phases move with more Y, Sr, Ba, Mg or Ce, against experiment: 5 of 6 go the right way. This met our marks. The wrong one is Mg's.", "Other dopants weren't checked, nor the effects of vacancies or strain.", "VASP's r²SCAN+rVV10 differs by 6% on 23 energies (of 36 meV per formula unit on average).", "In undoped crystals, on 33 energies (of 47 meV per formula unit on average), the differences from the RPA are 6% for r²SCAN+rVV10, 33% for r²SCAN, 13% for PBEsol, 35% for LDA and 50% for HSE06.", "A doped cell's stress-free phases are searched twice, the second time harder. So a lower form may remain.", "Another quasi-random arrangement of the dopants changed 84 energies between phases by 24% on average, and 28 meV per formula unit at most."], "energy_over_the_polar_phase_meV_per_formula_unit": {"monoclinic (P2₁/c)": {"r²SCAN+rVV10": -9.5, "r²SCAN": -26.9, "PBEsol": -28.1, "LDA": -12.1, "HSE06": -41.7, "methods_agree_on_the_sign": "yes"}, "antipolar orthorhombic (Pbca)": {"r²SCAN+rVV10": 18.9, "r²SCAN": 21.9, "PBEsol": 16.6, "LDA": 17.1, "HSE06": 23.2, "methods_agree_on_the_sign": "yes"}, "tetragonal (P4₂/nmc)": {"r²SCAN+rVV10": 8.5, "r²SCAN": 11.7, "PBEsol": 9.8, "LDA": -3.6, "HSE06": 13.0, "methods_agree_on_the_sign": "no"}}, "lowest_of_these": {"r²SCAN+rVV10": "monoclinic", "r²SCAN": "monoclinic", "PBEsol": "monoclinic", "LDA": "monoclinic", "HSE06": "monoclinic"}, "changes": {"from": "ZrO2 with Al on 6.25% of the cation sites and compensating vacancies on 1.56% of the O sites, stress-free", "the monoclinic (P2₁/c) phase's energy over the polar phase's, in meV per formula unit": {"r²SCAN+rVV10": 17.5, "r²SCAN": 16.4, "PBEsol": 17.2, "LDA": 18.6, "HSE06": 16.5, "methods_agree_on_the_sign": "yes"}, "the antipolar orthorhombic (Pbca) phase's energy over the polar phase's, in meV per formula unit": {"r²SCAN+rVV10": 10.5, "r²SCAN": 8.9, "PBEsol": 8.7, "LDA": 11.1, "HSE06": 7.5, "methods_agree_on_the_sign": "yes"}, "the tetragonal (P4₂/nmc) phase's energy over the polar phase's, in meV per formula unit": {"r²SCAN+rVV10": 10.4, "r²SCAN": 10.0, "PBEsol": 9.8, "LDA": 10.4, "HSE06": 9.2, "methods_agree_on_the_sign": "yes"}, "the polar phase's gap, in eV": {"r²SCAN+rVV10": -2.53, "r²SCAN": -2.53, "PBEsol": -2.4, "LDA": -2.46, "HSE06": -3.06, "methods_agree_on_the_sign": "yes"}, "the polar phase's last filled and first empty levels, in eV": {"HSE06": [2.93, -0.13]}}, "phases": {"polar orthorhombic (Pca2₁)": {"search": "The last vacancy had 63 distinct sites, and r²SCAN+rVV10 refined 6.", "r²SCAN+rVV10": {"a_b_c_A": [5.246, 5.037, 5.057], "volume_per_cation_site_A3": 33.41, "by_element": {"Al": {"coordination": 5.0, "bond_A": 1.897, "bader_charge_e": 2.59}, "Zr": {"coordination": 6.5, "bond_A": 2.139, "bader_charge_e": 2.65}, "O": {"coordination": 3.3, "bond_A": 2.119, "bader_charge_e": -1.36}}, "mean_anion_shifts_from_fluorite_A": {"tetragonal_along_a": 0.355, "polar_along_c": 0.249, "antipolar_along_c": 0.247}, "rms_shift_from_the_pure_phase_A": 0.15}, "r²SCAN": {"a_b_c_A": [5.265, 5.048, 5.07]}, "PBEsol": {"a_b_c_A": [5.231, 5.027, 5.045]}, "LDA": {"a_b_c_A": [5.182, 4.993, 5.006]}, "gap_eV": {"r²SCAN+rVV10": 1.51, "r²SCAN": 1.53, "PBEsol": 1.19, "LDA": 1.14, "HSE06": 2.1}, "lowest_sites_found": [{"what": "anion vacancy", "bonded_sites": ["Al", "Zr", "Zr"], "nearest_dopant_A": 2.1, "nearest_vacancy_A": 4.2}, {"what": "anion vacancy", "bonded_sites": ["Al", "Zr", "Zr", "Zr"], "nearest_dopant_A": 2.2, "nearest_vacancy_A": 4.2}]}, "monoclinic (P2₁/c)": {"search": "The last vacancy had 63 distinct sites, and r²SCAN+rVV10 refined 6.", "r²SCAN+rVV10": {"a_b_c_A": [5.29, 5.133, 5.182], "angles_deg": [90.0, 90.0, 99.3], "volume_per_cation_site_A3": 34.72, "by_element": {"Al": {"coordination": 5.2, "bond_A": 1.916, "bader_charge_e": 2.59}, "Zr": {"coordination": 6.4, "bond_A": 2.133, "bader_charge_e": 2.64}, "O": {"coordination": 3.3, "bond_A": 2.117, "bader_charge_e": -1.36}}}, "r²SCAN": {"a_b_c_A": [5.32, 5.153, 5.182], "angles_deg": [90.0, 90.0, 99.4]}, "PBEsol": {"a_b_c_A": [5.282, 5.126, 5.172], "angles_deg": [90.0, 90.0, 99.6]}, "LDA": {"a_b_c_A": [5.228, 5.083, 5.14], "angles_deg": [90.0, 90.0, 99.5]}, "gap_eV": {"r²SCAN+rVV10": 1.16, "r²SCAN": 1.2, "PBEsol": 0.81, "LDA": 0.72, "HSE06": 1.79}, "last_filled_and_first_empty_levels'_shifts_from_the_polar_phase_eV": {"HSE06": [0.52, 0.22]}, "lowest_sites_found": [{"what": "anion vacancy", "bonded_sites": ["Al", "Zr", "Zr"], "nearest_dopant_A": 2.1, "nearest_vacancy_A": 3.0}, {"what": "anion vacancy", "bonded_sites": ["Al", "Zr", "Zr", "Zr"], "nearest_dopant_A": 2.2, "nearest_vacancy_A": 3.0}]}, "antipolar orthorhombic (Pbca)": {"search": "The last vacancy had 63 distinct sites, and r²SCAN+rVV10 refined 6.", "r²SCAN+rVV10": {"a_b_c_A": [5.221, 5.022, 5.068], "volume_per_cation_site_A3": 33.22, "by_element": {"Al": {"coordination": 4.9, "bond_A": 1.905, "bader_charge_e": 2.59}, "Zr": {"coordination": 6.6, "bond_A": 2.142, "bader_charge_e": 2.64}, "O": {"coordination": 3.3, "bond_A": 2.122, "bader_charge_e": -1.36}}}, "r²SCAN": {"a_b_c_A": [5.23, 5.035, 5.082]}, "PBEsol": {"a_b_c_A": [5.21, 5.012, 5.056]}, "LDA": {"a_b_c_A": [5.172, 4.976, 5.015]}, "gap_eV": {"r²SCAN+rVV10": 1.66, "r²SCAN": 1.65, "PBEsol": 1.3, "LDA": 1.25, "HSE06": 2.33}, "last_filled_and_first_empty_levels'_shifts_from_the_polar_phase_eV": {"HSE06": [-0.03, 0.21]}, "lowest_sites_found": [{"what": "anion vacancy", "bonded_sites": ["Al", "Zr", "Zr"], "nearest_dopant_A": 2.1, "nearest_vacancy_A": 2.9}, {"what": "anion vacancy", "bonded_sites": ["Zr", "Zr", "Zr", "Zr"], "nearest_dopant_A": 4.1, "nearest_vacancy_A": 2.9}]}, "tetragonal (P4₂/nmc)": {"search": "The last vacancy had 63 distinct sites, and r²SCAN+rVV10 refined 6.", "r²SCAN+rVV10": {"a_b_c_A": [5.18, 5.06, 5.057], "volume_per_cation_site_A3": 33.13, "by_element": {"Al": {"coordination": 4.0, "bond_A": 1.823, "bader_charge_e": 2.58}, "Zr": {"coordination": 6.5, "bond_A": 2.147, "bader_charge_e": 2.65}, "O": {"coordination": 3.1, "bond_A": 2.117, "bader_charge_e": -1.37}}, "rms_shift_from_the_pure_phase_A": 0.15, "share_of_Hf_and_Zr_with_eight_bonds_of_those_that_vacancies_allow": 1}, "r²SCAN": {"a_b_c_A": [5.207, 5.071, 5.067]}, "PBEsol": {"a_b_c_A": [5.157, 5.048, 5.045]}, "LDA": {"a_b_c_A": [5.09, 5.009, 5.01]}, "gap_eV": {"r²SCAN+rVV10": 1.48, "r²SCAN": 1.49, "PBEsol": 1.17, "LDA": 1.12, "HSE06": 2.07}, "last_filled_and_first_empty_levels'_shifts_from_the_polar_phase_eV": {"HSE06": [0.14, 0.11]}, "lowest_sites_found": [{"what": "anion vacancy", "bonded_sites": ["Al", "Zr", "Zr", "Zr"], "nearest_dopant_A": 2.4, "nearest_vacancy_A": 4.4}, {"what": "anion vacancy", "bonded_sites": ["Al", "Zr", "Zr", "Zr"], "nearest_dopant_A": 2.4, "nearest_vacancy_A": 4.4}]}, "non-polar orthorhombic (Pbcn)": {"not_found": "The Pbcn phase wasn't found with fewer vacancies, so there was no cell to put these in."}}, "r²SCAN+rVV10_structure_of_the_polar_phase": {"cell_A": [[10.493, 0.0, 0.0], [0.0, 10.075, 0.0], [0.0, 0.0, 10.113]], "fractional_positions": {"Al": "0.9960 0.0025 0.0053; 0.2182 0.4942 0.2656", "Zr": "0.0140 0.0053 0.5038; 0.9869 0.2378 0.2476; 0.9881 0.2340 0.7614; 0.0242 0.5078 0.0067; 0.0125 0.5046 0.4994; 0.9968 0.7501 0.2497; 0.9839 0.7429 0.7498; 0.2341 0.0094 0.2450; 0.2432 0.0079 0.7474; 0.2652 0.2524 0.0141; 0.2636 0.2423 0.5006; 0.2309 0.5092 0.7457; 0.2745 0.7340 0.0123; 0.2639 0.7320 0.4835; 0.5104 0.0123 0.9978; 0.5137 0.0064 0.4962; 0.4846 0.2502 0.2516; 0.4824 0.2467 0.7513; 0.5174 0.5156 0.9981; 0.5147 0.5077 0.4935; 0.4912 0.7408 0.2435; 0.4791 0.7422 0.7424; 0.7353 0.0108 0.2458; 0.7333 0.0084 0.7495; 0.7642 0.2441 0.9984; 0.7664 0.2410 0.5014; 0.7408 0.5088 0.2493; 0.7353 0.5101 0.7482; 0.7714 0.7478 0.9987; 0.7637 0.7408 0.4964", "O": "0.1382 0.1501 0.1348; 0.1142 0.1367 0.3814; 0.1383 0.1436 0.6344; 0.1025 0.0885 0.8880; 0.0703 0.4064 0.1844; 0.1841 0.4061 0.4255; 0.0663 0.4052 0.6779; 0.1782 0.3989 0.9158; 0.1662 0.6167 0.1317; 0.1135 0.6318 0.3699; 0.1323 0.6427 0.6217; 0.1185 0.6501 0.8794; 0.0835 0.8974 0.1308; 0.1697 0.8921 0.4022; 0.0747 0.9044 0.6754; 0.3858 0.1134 0.1286; 0.3623 0.1037 0.3764; 0.3849 0.1048 0.6282; 0.3549 0.1191 0.8785; 0.3183 0.3628 0.1821; 0.4356 0.3349 0.4348; 0.3176 0.3437 0.6772; 0.4358 0.3445 0.9335; 0.3592 0.5963 0.3487; 0.3815 0.6048 0.6168; 0.3674 0.6032 0.8785; 0.3271 0.8432 0.1744; 0.4299 0.8361 0.4251; 0.3142 0.8405 0.6630; 0.3960 0.8656 0.9063; 0.6343 0.1477 0.1241; 0.6146 0.1439 0.3737; 0.6341 0.1426 0.6248; 0.6082 0.1436 0.8752; 0.5664 0.4180 0.1827; 0.6849 0.4091 0.4291; 0.5677 0.4116 0.6781; 0.6865 0.4148 0.9297; 0.6433 0.6445 0.1240; 0.6171 0.6418 0.3733; 0.6313 0.6449 0.6222; 0.6138 0.6511 0.8727; 0.5700 0.9097 0.1702; 0.6798 0.9076 0.4233; 0.5655 0.9071 0.6752; 0.6731 0.9075 0.9261; 0.8912 0.0980 0.1171; 0.8645 0.1043 0.3743; 0.8876 0.1060 0.6265; 0.8536 0.1139 0.8722; 0.8183 0.3379 0.1796; 0.9330 0.3376 0.4282; 0.8198 0.3394 0.6834; 0.9391 0.3384 0.9363; 0.8991 0.6141 0.1267; 0.8668 0.6075 0.3749; 0.8822 0.6063 0.6252; 0.8676 0.6101 0.8770; 0.8242 0.8436 0.1787; 0.9315 0.8424 0.4232; 0.8187 0.8434 0.6728; 0.9323 0.8575 0.9215"}}, "run_times": ["one phase's search with PET-MAD, and its r²SCAN+rVV10 relaxations in our DFT code, 10 runs (95 atoms): 533 to 2,902 s each on 4 vCPUs (AMD EPYC).", "r²SCAN+rVV10 single points in our DFT code with a vacancy on each distinct site, and relaxations with steps from PET-MAD, 4 runs (94 atoms): 1,994 to 2,361 s each on 8 vCPUs (AMD EPYC, Intel Xeon).", "tighter r²SCAN+rVV10 relaxations of the phases in our DFT code, 4 runs (94 atoms): 65 to 259 s each on 8 vCPUs (AMD EPYC, Intel Xeon).", "r²SCAN+rVV10 single points in our DFT code, with a search for lower electronic states and Bader charges (94 atoms): 2,482 s on 8 vCPUs (AMD EPYC).", "the phases, bands and saddle relaxed again in r²SCAN, in our DFT code, with steps from PET-MAD (94 atoms): 2,194 s on 8 vCPUs (AMD EPYC).", "tighter r²SCAN relaxations of the phases in our DFT code (94 atoms): 420 s on 8 vCPUs (Intel Xeon).", "r²SCAN single points in our DFT code, with a search for lower electronic states (94 atoms): 391 s on 8 vCPUs (AMD EPYC).", "the phases, bands and saddle relaxed again in PBEsol, in our DFT code, with steps from PET-MAD (94 atoms): 2,051 s on 8 vCPUs (AMD EPYC).", "tighter PBEsol relaxations of the phases in our DFT code (94 atoms): 657 s on 8 vCPUs (Intel Xeon).", "PBEsol single points in our DFT code, with a search for lower electronic states (94 atoms): 107 s on 8 vCPUs (AMD EPYC).", "the phases, bands and saddle relaxed again in LDA, in our DFT code, with steps from PET-MAD (94 atoms): 2,603 s on 8 vCPUs (Intel Xeon).", "tighter LDA relaxations of the phases in our DFT code (94 atoms): 131 s on 8 vCPUs (AMD EPYC).", "LDA single points in our DFT code, with a search for lower electronic states (94 atoms): 90 s on 8 vCPUs (AMD EPYC).", "HSE06 single points in our DFT code, with a search for lower electronic states (94 atoms): 10,216 s on 16 vCPUs (AMD EPYC).", "HSE06 single points in our DFT code, with a search for lower electronic states (94 atoms): 33 s on one H100."]}